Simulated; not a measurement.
{"formula": "NiBi", "space_group": "P6_3/mmc", "property": "Raman spectrum", "method": {"name": "harmonic modes at Γ, from force constants by perturbation theory in r²SCAN", "program": "The DFT code, with our own scripts for the modes and their symmetries", "known_error": "In our tests on 8 metals, half of 23 measured Raman lines were met within 2.1%, but three were 13 to 15% off."}, "notes": ["The lines' areas aren't calculated.", "The k-points can move a metal's low modes far: in our tests a denser mesh raised one by half in one metal, and made a large imaginary one real in another.", "The vibrations are calculated without spin–orbit coupling, which can shift them with such heavy atoms."], "caution": "Some of these results are doubtful; see the notes after them.", "structure": {"cell": {"a": 4.116, "c": 5.242}, "sites": [["Ni", "2a", 0, 0, 0], ["Bi", "2c", "1/3", "2/3", 0.25]], "relaxed_in": "r²SCAN", "starting_structure": "a calculated one from the Materials Project"}, "values": {"lines_allowed_by_symmetry": 1, "strongest_line_cm-1": 93, "strongest_line_percent_of_area": null, "strongest_line_efficiency_1e-9_per_cm_per_sr": null, "total_efficiency_1e-9_per_cm_per_sr": null, "lines": [{"frequency_cm-1": 93, "symmetry": "E2g", "kinetic_energy_and_motion": "Bi 100%"}], "optical_modes_by_where_symmetry_allows_them": {"Raman": "E2g", "infrared": "A2u + E1u", "neither Raman nor infrared": "B1g + B2u + E2u"}}, "ground_state": {"method": "r²SCAN", "program": "dft", "energy_above_hull_meV_per_atom": 24, "magnetic_order": "none"}, "notes_on_the_results": {"notes": ["In r²SCAN the crystal has no gap, so any laser would be in resonance.", "A separate calculation of its harmonic spectrum, by frozen waves, found no imaginary mode at its own wavevectors."]}, "run_times": {"this_property": ["r²SCAN DFPT Γ-point phonons with their ground state (4 atoms, 3,328 k-points): 4.1 min on 16 vCPUs (AMD EPYC)."]}}